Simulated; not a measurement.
{"formula": "KCuCrSe2S", "space_group": "P2_1/m", "property": "Bader charges", "method": {"name": "r²SCAN, with Bader's analysis of the density", "program": "our DFT code", "known_error": "In our tests on over 100 crystals, our DFT code's and VASP's mean charges of an element differed by 0.01 e in the median, and by about 0.3 e at most, in perchlorates, where our DFT code's match a calculation with all the electrons."}, "notes": ["Sites are numbered by element in the order of the structure's list, and are given only where an element's atoms differ by 0.05 e or more.", "A Bader charge is not an oxidation state: in a salt it's usually smaller, and in an alloy it also counts how the atoms share the space.", "Our own script averages the atoms' charges, and gives any maximum of the density on a bond between two like atoms of a non-metal or metalloid to those atoms.", "Electrons between the atoms, as in an electride, count as an atom's unless the density has a maximum there.", "The remaining notes are on the crystal's structure and ground state.", "Without a U, r²SCAN can turn an insulating sulfide or selenide with moments into a metal, as r²SCAN did GaV₄S₈ in our tests, though most such metals had no gap in HSE06 either.", "r²SCAN can give a metal moments that are too large, or that the real one lacks, and can choose the wrong order."], "caution": "The crystal's structure or ground state is in some doubt; see the notes after the results.", "values": {"mean_charges_e": {"K": 0.82, "Cu": 0.42, "Cr": 1.34, "Se": -0.8, "S": -0.98}, "charges_of_unlike_sites_e": {"Se1": -0.87, "Se2": -0.73}, "mean_basin_volumes_Å3": {"K": 21.2, "Cu": 12.7, "Cr": 10.2, "Se": 31.3, "S": 25.4}}, "structure": {"cell": {"a": 8.271, "b": 3.672, "c": 9.478, "beta": 113.53}, "sites": [["K", "2e", 0.2545, 0.25, 0.247], ["Cu", "2e", 0.4209, 0.25, 0.8974], ["Cr", "2e", 0.8302, 0.25, 0.3568], ["Se", "2e", 0.3812, 0.25, 0.6369], ["Se", "2e", 0.7396, 0.25, 0.057], ["S", "2e", 0.972, 0.25, 0.6304]], "relaxed_in": "r²SCAN", "starting_structure": "a calculated one from the Open Quantum Materials Database"}, "ground_state": {"method": "r²SCAN", "program": "our DFT code", "energy_above_hull_meV_per_atom": 18, "magnetic_order": "ferromagnetic", "kind_of_order_is_decided_in_this_method": false}, "notes_on_the_results": {"notes": ["The remaining notes are on the crystal's structure and ground state.", "The magnetic order is undecided, since the lowest states are too close to rank with confidence."]}, "run_times": {"this_property": ["Our DFT code, r²SCAN single point with Bader charges (12 atoms, 360 k-points, spin-polarised): 93 s on 16 vCPUs (Intel Xeon)."]}}